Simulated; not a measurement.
{"formula": "Si2As2O7", "space_group": "P-1", "property": "relaxed structure and formation energy", "method": {"name": "r²SCAN+rVV10", "program": "dft", "known_error": "On layered crystals in our tests, it missed measured formation enthalpies by 0.08 eV per atom and volumes by 1.9% on average. Its competing phases and elements may have used any of our builds. Put on one zero, their energies agreed within 0.13 meV per atom in nine of ten, but about one magnetic run in fifty ended in another state."}, "notes": ["The hull is built from a list of measured and predicted phases of these elements, in the same method. Most of those were relaxed by a learned potential and then loosely by DFT, which in a few left the potential's cell as it was.", "A label such as Si1 counts that element's sites, in the structure's order.", "Our list of phases has no other structure of this formula, so none was compared.", "The gap in r²SCAN+rVV10 is typically 20 to 30% too narrow, by our tests."], "caution": "Some of these results are doubtful; see the notes after them.", "values": {"formation_energy_eV_per_atom": -2.201, "energy_above_hull_meV_per_atom": 56, "cohesive_energy_eV_per_atom": 5.45, "band_gap_eV": 5.04, "gap_is_direct": true, "least_direct_gap_eV": 5.04, "density_g_per_cm3": 3.36, "volume_Å3_per_atom": 14.28, "magnetic_order": "none", "dimensions_of_bonding": 2, "is_polar": false, "nearest_neighbours_Å": {"Si–O": 1.61, "As–O": 1.76}, "neighbours": {"Si1, Si2, Si3 and Si4": "4 O at 1.61 to 1.64 Å [SiO₄ tetrahedron, angles 103 to 114°]", "As1, As2, As3 and As4": "3 O at 1.76 to 1.80 Å [AsO₃ trigonal pyramid]", "O1, O2, O3, O4, O5, O6, O7, O8, O11, O12, O13 and O14": "1 Si at 1.61 to 1.64 Å and 1 As at 1.76 to 1.80 Å (Si–O–As 120 to 160°)", "O9": "2 Si at 1.61 and 1.62 Å (153° apart)", "O10": "2 Si at 1.64 Å (125° apart)"}, "shortest_distances_of_other_pairs_Å": {"Si–Si": 2.9}, "lowest_mixture_of_other_formulas": [{"formula": "SiO2", "space_group": "P3_221", "share_of_atoms": 0.545, "formation_energy_eV_per_atom": -3.055, "structure_is_from": "the Materials Project"}, {"formula": "As2O3", "space_group": "P2_1/c", "share_of_atoms": 0.455, "formation_energy_eV_per_atom": -1.299, "structure_is_from": "the Materials Project"}], "energy_above_that_mixture_meV_per_atom": 56}, "structure": {"cell": {"a": 7.091, "b": 7.02, "c": 12.782, "alpha": 90.11, "beta": 81.1, "gamma": 87.84}, "sites": [["Si", "2i", 0.018, 0.2951, 0.1278], ["Si", "2i", 0.243, 0.158, 0.3832], ["Si", "2i", 0.3636, 0.2855, 0.5977], ["Si", "2i", 0.4081, 0.1748, 0.8114], ["As", "2i", 0.0057, 0.7516, 0.1119], ["As", "2i", 0.1946, 0.7168, 0.6342], ["As", "2i", 0.2403, 0.6908, 0.3345], ["As", "2i", 0.44, 0.247, 0.1522], ["O", "2i", 0.0706, 0.7783, 0.9743], ["O", "2i", 0.0472, 0.2867, 0.3904], ["O", "2i", 0.089, 0.5119, 0.1181], ["O", "2i", 0.1532, 0.7352, 0.7746], ["O", "2i", 0.2135, 0.4623, 0.629], ["O", "2i", 0.1997, 0.9388, 0.3601], ["O", "2i", 0.2063, 0.1648, 0.1434], ["O", "2i", 0.2421, 0.2988, 0.8873], ["O", "2i", 0.3212, 0.1719, 0.4952], ["O", "2i", 0.34, 0.1368, 0.6967], ["O", "2i", 0.4, 0.7013, 0.2117], ["O", "2i", 0.4072, 0.2465, 0.2947], ["O", "2i", 0.4455, 0.9795, 0.8716], ["O", "2i", 0.4159, 0.6448, 0.4196]], "relaxed_in": "r²SCAN+rVV10", "before_relaxation": {"source": "a calculated one from the Alexandria database", "space_group": "P-1", "cell": {"a": 7.374, "b": 7.558, "c": 13.438, "alpha": 89.05, "beta": 81.37, "gamma": 83.66}, "sites": [["Si", "2i", 0.0362, 0.3277, 0.1358], ["Si", "2i", 0.2487, 0.1627, 0.3906], ["Si", "2i", 0.3466, 0.2663, 0.5994], ["Si", "2i", 0.3933, 0.1507, 0.8071], ["As", "2i", 0.0058, 0.7563, 0.0946], ["As", "2i", 0.1691, 0.6812, 0.6339], ["As", "2i", 0.2645, 0.7331, 0.3335], ["As", "2i", 0.448, 0.2583, 0.1745], ["O", "2i", 0.0448, 0.75, 0.9598], ["O", "2i", 0.0666, 0.3073, 0.3906], ["O", "2i", 0.0958, 0.5301, 0.1186], ["O", "2i", 0.1324, 0.684, 0.7701], ["O", "2i", 0.1971, 0.4424, 0.6169], ["O", "2i", 0.1971, 0.9649, 0.3648], ["O", "2i", 0.2215, 0.1994, 0.1574], ["O", "2i", 0.2402, 0.2742, 0.8856], ["O", "2i", 0.3119, 0.1574, 0.5021], ["O", "2i", 0.3169, 0.1356, 0.6984], ["O", "2i", 0.4152, 0.7517, 0.2145], ["O", "2i", 0.4194, 0.2309, 0.3112], ["O", "2i", 0.4267, 0.9554, 0.859], ["O", "2i", 0.4392, 0.6813, 0.4154]]}}, "notes_on_the_results": {"notes": ["DFT reaches this structure both by itself and after a learned potential has taken the relaxation's first steps. No distortion of lower symmetry was looked for, except any that an order of spins or orbitals brings, so the crystal may be unstable against one.", "The crystal's relaxation moved far from the starting structure.", "Through its 4 O, Si1 shares corners with 4 As. Through their 4 O, Si2 and Si4 each share corners with 1 Si (Si–O–Si 125 to 153°) and 3 As. Through its 4 O, Si3 shares corners with 2 Si (Si–O–Si 125 to 153°) and 2 As. Through its 3 O, each As shares corners with 3 Si.", "The strongest bonds, judged by their lengths, form layers, and the shortest contact between those is As–O at 2.97 Å.", "The formation energy is relative to diamond Si, grey As and O₂ molecules.", "No moments survive from a start with parallel spins.", "The band gap is direct, at the zone-boundary point k = (0.5, 0.5, 0.5). Here k is in the reciprocal axes of the conventional cell."]}, "run_times": {"relaxation_and_ground_state": ["The learned potential PET-MAD, first guess at the structure, which DFT may not use (44 atoms): 29 s on 4 vCPUs (AMD EPYC).", "r²SCAN+rVV10 single point, 2 runs (44 atoms, spin-polarised): 11 s (16 k-points) and 12 s (18 k-points) on 16 vCPUs (AMD EPYC).", "r²SCAN+rVV10 relaxation, 5 runs (44 atoms): from 14 s (12 k-points, 8 steps) to 58 s (16 k-points, 10 steps) on 16 vCPUs, summing to 2.6 min.", "r²SCAN+rVV10 single point with band energies, 2 runs (44 atoms, 16 k-points): 39 s (bands at 23 k-points) and 88 s (bands at 94 k-points) on 16 vCPUs (Intel Xeon).", "Together these used 84 vCPU-minutes."]}}